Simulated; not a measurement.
{"formula": "CaFe2SiP", "space_group": "I4mm", "property": "magnetic ground state among collinear orders", "method": {"name": "r²SCAN", "program": "dft", "known_error": "On metals of V to Ni other than oxides and halides in our tests, it told rightly whether a magnet has a net moment or is an antiferromagnet in 82 of 96, made strong magnets' net moments 14% too large on average, and gave moments to 13 of 22 that have no magnetic order. Its competing phases and elements may have used any of our builds. Put on one zero, their energies agreed within 0.13 meV per atom in nine of ten, but about one magnetic run in fifty ended in another state."}, "notes": ["The moments are spins alone, and a site's is that within a sphere whose radius is about 0.4 of its atom's shortest bond.", "The polarisation is averaged over about 0.1 eV.", "Moments that are too large can reverse the polarisation's sign, as they do in iron.", "r²SCAN puts the magnetic metals Cr, Fe and Co too low in energy beside many of their compounds, so one that has been made can seem unstable, most of all where that element is among its competing phases.", "In our tests r²SCAN made most magnetic metals' net moments too large, a few by over half. A weak moment can be several times too large, and even a large one may not be real."], "caution": "Some of these results are doubtful; see the notes after them.", "structure": {"cell": {"a": 3.863, "c": 10.293}, "sites": [["Ca", "2a", 0, 0, 0], ["Fe", "4b", 0, 0.5, 0.2455], ["Si", "2a", 0, 0, 0.3795], ["P", "2a", 0, 0, 0.6102]], "relaxed_in": "r²SCAN", "starting_structure": "a calculated one, made by putting other elements into a structure from the Materials Project or the Crystallography Open Database and relaxing it with the learned potential PET-OMat"}, "values": {"magnetic_order": "ferromagnetic", "kind_of_order_is_decided_in_this_method": true, "net_moment_μB_per_formula_unit": 4.98, "magnetisation_T": 0.76, "site_moments_μB": {"Fe": 2.57, "Si": -0.09}, "spin_polarisation_at_fermi_level_percent": 53, "list_of_orders": [{"order": "parallel spins", "energy_meV_per_magnetic_atom": 0}, {"order": "spins opposed in none of the Fe–Fe pairs at 2.73 Å and all at 5.15 Å", "energy_meV_per_magnetic_atom": 26}, {"order": "spins opposed in half of the Fe–Fe pairs at 2.73 Å and all at 5.15 Å", "energy_meV_per_magnetic_atom": 158}, {"order": "spins opposed in half of the Fe–Fe pairs at 2.73 Å and none at 5.15 Å", "energy_meV_per_magnetic_atom": 172}, {"order": "spins opposed in all of the Fe–Fe pairs at 2.73 Å and all at 5.15 Å", "energy_meV_per_magnetic_atom": 242}]}, "ground_state": {"method": "r²SCAN", "program": "dft", "energy_above_hull_meV_per_atom": 97}, "notes_on_the_results": {"notes": ["By their coarse meshes of k-points, the list's energies can be several meV off.", "This is the lowest state found from 20 collinear starts. The list's distances and energies, per Fe, are from rougher runs with fewer k-points, on one structure close to the final one. With the two compared states relaxed and with the full k-points, the best other state lies 26 meV per Fe higher. The list leaves out further states, from +246 up."]}}